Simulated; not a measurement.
{"material": "NbGe₂ on c-BN(001)", "family": "contacts to nitride semiconductors", "design": {"semiconductor": "c-BN", "face": "(001)", "contact": "NbGe2"}, "name": "NbGe₂ on c-BN(001)", "semiconductor": "c-BN", "semiconductor_face": "(001)", "contact": "NbGe2", "contact_structure": "CrSi₂ type", "contact_space_group": "P6_222", "spin": "none, so any magnetic order is left out", "terminating_element": null, "segregated_element": null, "method": "Periodic cells of alternating semiconductor and contact, each with two interfaces and its own orientation of the contact, which takes the strain. The learned potential PET-MAD chose each cell's endings and arrangement. Our DFT code then relaxed all but the semiconductor's middle in r²SCAN (PAW, 480 eV). A barrier joins r²SCAN's Fermi level to the bulk's HSE06 band edges through the electrostatic potential in that middle, with spin–orbit coupling in the valence edge. It and the interface energy are means of the cell's two interfaces. The interface energy is against the bulk semiconductor and the strained contact, whose strain energy is the learned potential's, at the chemical potentials given, which are in the middle of any range that is left free, and against the pure element for any added atoms. That with no reservoir has each cell at the potentials that favour it least, of those that the two crystals allow. A relaxation has settled once its forces are under 0.12 eV/Å and the next step promises under 0.03 eV, or once they are under 0.35 eV/Å and two steps have gained under 0.03 eV.", "check_against_measurements": {"summary": "This method failed its comparison with measurements on such contacts. Against published electron barriers of 13 contacts on GaN and AlN, it was 1.16 eV off (root mean square), though studies of n-type and p-type layers differ by more than that among themselves. Within one study, the difference between two contacts was 1.00 eV off, which is worse than the 0.42 eV of predicting none. AlGaN₂, BN, most compounds and interface energies are unchecked. That comparison came before the search was made to favour stoichiometric faces, and a rerun of most of its cases was still worse than predicting none. The calculated gaps of GaN and AlN are 3.15 and 5.61 eV, against a measured 3.43 (Liu et al., MRS Proceedings) and 6.02 (Physical Review B 82, 075208, 2010). So these values are this method's, and aren't known to be a real contact's.", "properties": {}}, "notes": ["with one cell, the barrier is that of the arrangement found, and another search could give a different one", "every interface is clean and at 0 K; the search lets the outer 3 to 4 Å of each crystal mix, which for a reactive metal can take up most or all of the contact, as that may be only 11 Å thick", "the search is short and can miss the lowest arrangement, and the barriers have no image lowering or band bending", "the k-mesh is shifted to leave out the zone's centre, so states at a band's very edge aren't sampled; a negative barrier means that the Fermi level lies in the band, and its size is rough", "VASP supplied the band edges' small steps from the k-mesh to the true extrema, and the spin–orbit shift", "in choosing the cells, any more or less N than a stoichiometric face has was priced at whichever end of the semiconductor's range of chemical potentials favours it least"], "electron_barrier_eV": 2.76, "hole_barrier_eV": 3.02, "hse06_band_gap_eV": 5.78, "interface_energy_J_per_m2": 4.31, "interface_energy_with_no_reservoir_J_per_m2": 4.56, "values_are": "means over the cells", "cells_without_a_result": 0, "barrier_standard_error_eV": 0.27, "barrier_standard_error_is": "from the 0.27 eV by which such a contact's cells usually scatter", "chemical_potentials_against_the_elements_eV": {"B": -1.32, "N": -1.32, "Nb": -0.49, "Ge": -0.25}, "cells": [{"contact_face": "(10-11)", "contact_strains_percent": [2.6, -4.6], "area_angstrom2": 39.2, "formula": "B60Ge19N60Nb12", "electron_barrier_eV": 2.76, "hole_barrier_eV": 3.02, "interface_energy_J_per_m2": 4.31, "rough_electron_barriers_at_the_semiconductors_upper_and_lower_faces_from_the_field_in_its_middle_eV": [2.98, 2.55], "k_mesh": [6, 4, 1], "largest_force_eV_per_angstrom": 0.223, "relaxation_settled": true, "thickest_mixed_layer_angstrom": 0.0, "contact_atoms": 31, "contact_atoms_over_3.6_angstrom_from_the_semiconductors": 18, "structure_from_the_learned_potential": {"lattice_angstrom": [[-5.11, 0.0, 0.0], [-2.555, -7.665, 0.0], [-0.756, 3.476, 31.821]], "species": ["Ge", "Ge", "Ge", "Nb", "Nb", "Ge", "Nb", "N", "N", "N", "B", "B", "B", "B", "B", "B", "N", "N", "N", "N", "N", "N", "B", "B", "B", "B", "B", "B", "N", "N", "N", "N", "N", "N", "B", "B", "B", "B", "B", "B", "N", "N", "N", "N", "N", "N", "B", "B", "B", "B", "B", "B", "N", "N", "N", "N", "N", "N", "B", "B", "B", "B", "B", "B", "N", "N", "N", "N", "N", "N", "B", "B", "B", "B", "B", "B", "N", "N", "N", "N", "N", "N", "B", "B", "B", "B", "B", "B", "N", "N", "N", "N", "N", "N", "B", "B", "B", "B", "B", "B", "N", "N", "N", "N", "N", "N", "B", "B", "B", "B", "B", "B", "N", "N", "N", "N", "N", "N", "B", "B", "B", "B", "B", "B", "N", "N", "N", "Ge", "Nb", "Nb", "Nb", "Ge", "Ge", "Ge", "Ge", "Ge", "Ge", "Nb", "Nb", "Nb", "Ge", "Ge", "Ge", "Ge", "Ge", "Ge", "Nb", "Nb", "Nb", "Ge", "Ge"], "cartesian_positions_angstrom": [[-5.367, -2.458, -11.456], [-2.744, -7.282, -11.083], [-3.897, -4.502, -10.158], [-5.49, -6.56, -9.727], [-1.462, -3.526, -9.402], [-1.362, -1.011, -9.407], [-3.862, -1.874, -9.318], [-3.813, -0.106, -8.102], [-6.332, -5.118, -8.062], [-3.882, -7.486, -8.011], [-2.555, -7.617, -7.286], [-2.857, -2.561, -7.248], [-4.813, -2.548, -7.231], [-2.572, -0.012, -7.205], [-2.301, -5.122, -7.079], [-5.323, -5.12, -7.034], [-2.586, -3.842, -6.348], [-5.125, -1.281, -6.347], [-5.063, -3.839, -6.328], [-2.561, -1.301, -6.326], [-2.555, -6.367, -6.31], [-5.106, -6.379, -6.275], [-1.279, -1.302, -5.435], [-3.84, -1.272, -5.416], [-1.276, -3.804, -5.392], [-3.825, -6.385, -5.385], [-3.827, -3.847, -5.374], [-6.386, -6.384, -5.351], [-1.274, -0.008, -4.53], [-1.274, -2.558, -4.524], [-3.832, -2.554, -4.52], [-6.39, -5.09, -4.507], [-3.831, -5.114, -4.498], [-6.391, -7.668, -4.513], [-5.11, -5.107, -3.592], [-5.108, -2.557, -3.605], [-2.555, -5.105, -3.591], [-2.553, -2.557, -3.607], [-2.551, 0.0, -3.609], [-0.002, -0.002, -3.608], [-5.11, -3.832, -2.71], [-5.11, -1.278, -2.71], [-2.555, -3.832, -2.71], [-2.555, -1.278, -2.71], [-5.11, -6.387, -2.71], [-2.555, -6.387, -2.71], [-3.832, -6.387, -1.807], [-3.832, -3.832, -1.807], [-6.387, -6.387, -1.807], [-1.278, -3.832, -1.807], [-1.278, -1.278, -1.807], [-3.832, -1.278, -1.807], [-3.832, -5.11, -0.903], [-3.832, -2.555, -0.903], [-6.387, -5.11, -0.903], [-1.278, -2.555, -0.903], [-1.278, 0.0, -0.903], [-3.832, 0.0, -0.903], [0.0, 0.0, 0.0], [-2.555, -5.11, 0.0], [-2.555, 0.0, 0.0], [-5.11, -5.11, 0.0], [-5.11, -2.555, 0.0], [-2.555, -2.555, 0.0], [-2.555, -6.387, 0.903], [-2.555, -3.832, 0.903], [-5.11, -6.387, 0.903], [-5.11, -3.832, 0.903], [-5.11, -1.278, 0.903], [-2.555, -1.278, 0.903], [-3.832, -1.278, 1.807], [-6.387, -6.387, 1.807], [-1.278, -1.278, 1.807], [-3.832, -6.387, 1.807], [-3.832, -3.832, 1.807], [-1.278, -3.832, 1.807], [-3.832, 0.0, 2.71], [-6.387, -5.11, 2.71], [-1.278, 0.0, 2.71], [-3.832, -5.11, 2.71], [-3.832, -2.555, 2.71], [-1.278, -2.555, 2.71], [-2.553, -2.555, 3.6], [-2.554, 0.005, 3.6], [-5.11, -2.559, 3.598], [0.0, -0.001, 3.605], [-2.555, -5.113, 3.597], [-5.108, -5.115, 3.602], [-2.554, -3.84, 4.504], [-2.557, -1.27, 4.508], [-5.114, -3.838, 4.51], [-5.112, -1.281, 4.508], [-2.557, -6.386, 4.515], [-5.106, -6.388, 4.519], [-3.834, -1.274, 5.386], [-3.83, -3.845, 5.39], [-1.282, -3.842, 5.396], [-6.386, -6.387, 5.396], [-1.279, -1.273, 5.399], [-3.829, -6.387, 5.414], [-3.838, -2.564, 6.281], [-1.288, -2.554, 6.3], [-6.388, -7.66, 6.299], [-6.387, -5.122, 6.318], [-3.822, -5.114, 6.334], [-3.83, -7.663, 6.333], [-5.111, -2.574, 7.149], [-2.576, -2.576, 7.165], [-5.11, -5.108, 7.2], [-7.638, -7.661, 7.193], [-5.131, -7.662, 7.197], [-2.538, -5.102, 7.217], [-5.098, -1.275, 8.073], [-5.121, -3.829, 8.08], [-2.608, -1.289, 8.105], [-2.563, -3.819, 8.126], [-5.087, -6.406, 8.153], [-2.493, -6.409, 8.171], [-3.869, -1.595, 8.888], [-1.303, -1.269, 8.918], [-6.327, -6.229, 8.946], [-1.268, -3.555, 8.943], [-3.875, -3.897, 9.046], [-3.745, -6.454, 9.129], [-1.255, -0.148, 9.911], [-3.993, -2.614, 9.902], [-3.811, -5.162, 9.951], [-6.376, -4.897, 10.649], [-0.864, -2.199, 10.968], [-4.774, -6.879, 11.531], [-3.659, -3.986, 11.843], [-3.665, -1.312, 12.099], [-2.277, -6.178, 12.688], [-6.19, -3.26, 13.297], [-1.001, -0.671, 13.348], [-4.792, -5.327, 13.936], [-3.58, -2.426, 14.519], [-6.13, -7.509, 14.599], [-2.308, -4.632, 15.136], [-1.039, -1.726, 15.78], [-3.617, -6.789, 15.784], [-4.818, -3.866, 16.389], [-3.536, -0.984, 17.023], [-6.117, -6.045, 17.031], [-2.215, -3.165, 17.699], [-1.03, -0.268, 18.117], [-3.583, -5.306, 18.165], [-4.846, -2.412, 18.884], [-6.125, -7.196, 19.427], [-6.117, -4.639, 19.656], [-2.198, -1.644, 20.127]]}, "structure_relaxed_in_r2scan": {"lattice_angstrom": [[-5.11, 0.0, 0.0], [-2.555, -7.665, 0.0], [-0.817, 3.305, 31.779]], "species": ["Ge", "Ge", "Ge", "Nb", "Nb", "Ge", "Nb", "N", "N", "N", "B", "B", "B", "B", "B", "B", "N", "N", "N", "N", "N", "N", "B", "B", "B", "B", "B", "B", "N", "N", "N", "N", "N", "N", "B", "B", "B", "B", "B", "B", "N", "N", "N", "N", "N", "N", "B", "B", "B", "B", "B", "B", "N", "N", "N", "N", "N", "N", "B", "B", "B", "B", "B", "B", "N", "N", "N", "N", "N", "N", "B", "B", "B", "B", "B", "B", "N", "N", "N", "N", "N", "N", "B", "B", "B", "B", "B", "B", "N", "N", "N", "N", "N", "N", "B", "B", "B", "B", "B", "B", "N", "N", "N", "N", "N", "N", "B", "B", "B", "B", "B", "B", "N", "N", "N", "N", "N", "N", "B", "B", "B", "B", "B", "B", "N", "N", "N", "Ge", "Nb", "Nb", "Nb", "Ge", "Ge", "Ge", "Ge", "Ge", "Ge", "Nb", "Nb", "Nb", "Ge", "Ge", "Ge", "Ge", "Ge", "Ge", "Nb", "Nb", "Nb", "Ge", "Ge"], "cartesian_positions_angstrom": [[-5.39, -2.384, -11.446], [-2.755, -7.226, -11.143], [-3.926, -4.466, -10.24], [-5.536, -6.498, -9.724], [-1.499, -3.46, -9.38], [-1.349, -0.946, -9.478], [-3.838, -1.889, -9.294], [-3.822, -0.077, -8.121], [-6.352, -5.094, -8.078], [-3.877, -7.475, -8.039], [-2.555, -7.614, -7.307], [-2.761, -2.566, -7.263], [-4.909, -2.537, -7.26], [-2.575, -0.006, -7.237], [-2.303, -5.122, -7.079], [-5.327, -5.11, -7.053], [-2.581, -3.836, -6.346], [-5.12, -1.275, -6.355], [-5.067, -3.822, -6.344], [-2.564, -1.301, -6.33], [-2.547, -6.364, -6.302], [-5.122, -6.369, -6.278], [-1.279, -1.288, -5.464], [-3.843, -1.276, -5.442], [-1.274, -3.804, -5.411], [-3.832, -6.382, -5.409], [-3.828, -3.843, -5.401], [-6.39, -6.393, -5.37], [-1.28, -0.002, -4.525], [-1.278, -2.551, -4.526], [-3.834, -2.557, -4.517], [-6.388, -5.094, -4.506], [-3.831, -5.111, -4.502], [-6.393, -7.67, -4.508], [-5.107, -5.106, -3.602], [-5.11, -2.556, -3.616], [-2.556, -5.106, -3.602], [-2.558, -2.554, -3.616], [-2.553, -0.005, -3.616], [-0.008, -0.005, -3.615], [-5.11, -3.832, -2.71], [-5.11, -1.278, -2.71], [-2.555, -3.832, -2.71], [-2.555, -1.278, -2.71], [-5.11, -6.387, -2.71], [-2.555, -6.387, -2.71], [-3.832, -6.387, -1.807], [-3.832, -3.832, -1.807], [-6.387, -6.387, -1.807], [-1.278, -3.832, -1.807], [-1.278, -1.278, -1.807], [-3.832, -1.278, -1.807], [-3.832, -5.11, -0.903], [-3.832, -2.555, -0.903], [-6.387, -5.11, -0.903], [-1.278, -2.555, -0.903], [-1.278, 0.0, -0.903], [-3.832, 0.0, -0.903], [0.0, 0.0, 0.0], [-2.555, -5.11, 0.0], [-2.555, 0.0, 0.0], [-5.11, -5.11, 0.0], [-5.11, -2.555, 0.0], [-2.555, -2.555, 0.0], [-2.555, -6.387, 0.903], [-2.555, -3.832, 0.903], [-5.11, -6.387, 0.903], [-5.11, -3.832, 0.903], [-5.11, -1.278, 0.903], [-2.555, -1.278, 0.903], [-3.832, -1.278, 1.807], [-6.387, -6.387, 1.807], [-1.278, -1.278, 1.807], [-3.832, -6.387, 1.807], [-3.832, -3.832, 1.807], [-1.278, -3.832, 1.807], [-3.832, 0.0, 2.71], [-6.387, -5.11, 2.71], [-1.278, 0.0, 2.71], [-3.832, -5.11, 2.71], [-3.832, -2.555, 2.71], [-1.278, -2.555, 2.71], [-2.554, -2.555, 3.613], [-2.554, 0.0, 3.613], [-5.11, -2.552, 3.613], [-0.001, 0.0, 3.612], [-2.555, -5.113, 3.612], [-5.11, -5.111, 3.613], [-2.558, -3.837, 4.511], [-2.558, -1.274, 4.514], [-5.114, -3.835, 4.511], [-5.114, -1.273, 4.517], [-2.559, -6.389, 4.514], [-5.109, -6.387, 4.514], [-3.835, -1.274, 5.413], [-3.835, -3.848, 5.412], [-1.282, -3.844, 5.415], [-6.39, -6.382, 5.416], [-1.282, -1.277, 5.421], [-3.833, -6.385, 5.428], [-3.842, -2.566, 6.293], [-1.288, -2.562, 6.308], [-6.382, -7.653, 6.31], [-6.39, -5.117, 6.33], [-3.826, -5.117, 6.339], [-3.832, -7.66, 6.329], [-5.111, -2.563, 7.189], [-2.582, -2.563, 7.195], [-5.111, -5.116, 7.237], [-7.642, -7.657, 7.224], [-5.121, -7.651, 7.23], [-2.543, -5.121, 7.258], [-5.105, -1.27, 8.09], [-5.134, -3.829, 8.1], [-2.596, -1.29, 8.105], [-2.574, -3.813, 8.124], [-5.077, -6.389, 8.159], [-2.494, -6.412, 8.186], [-3.862, -1.468, 8.97], [-1.305, -1.255, 8.917], [-6.308, -6.405, 9.064], [-1.297, -3.645, 8.935], [-3.885, -3.86, 9.069], [-3.755, -6.426, 9.124], [-1.276, -0.145, 9.933], [-4.011, -2.574, 9.929], [-3.791, -5.125, 9.96], [-6.428, -4.827, 10.666], [-0.953, -2.162, 10.981], [-4.971, -6.878, 11.396], [-3.824, -3.963, 11.792], [-3.809, -1.282, 12.138], [-2.45, -6.115, 12.711], [-6.246, -3.236, 13.309], [-1.14, -0.625, 13.31], [-4.93, -5.352, 13.898], [-3.717, -2.469, 14.469], [-6.264, -7.53, 14.561], [-2.4, -4.657, 15.127], [-1.16, -1.769, 15.716], [-3.756, -6.818, 15.774], [-4.942, -3.933, 16.335], [-3.673, -1.048, 16.976], [-6.261, -6.099, 17.009], [-2.338, -3.225, 17.633], [-1.21, -0.353, 18.087], [-3.731, -5.345, 18.184], [-4.976, -2.505, 18.8], [-6.22, -7.293, 19.403], [-6.277, -4.732, 19.628], [-2.322, -1.768, 20.084]]}}], "notes_on_the_results": {"notes": ["the search could add or remove atoms at the chemical potentials given, as if from a reservoir, and the interface energy includes what that gained; had the two crystals been their only source, with pure elements left over, the same cells would give 4.56 J/m², or less if those elements reacted in turn"]}, "run_times": ["structure search with the learned potential PET-MAD (151 atoms): 1,118 s on 16 vCPUs (AMD EPYC).", "r²SCAN relaxation in our DFT code (151 atoms): 609 s on 16 vCPUs (AMD EPYC).", "r²SCAN single point in our DFT code (151 atoms): 422 s on 16 vCPUs (AMD EPYC)."]}